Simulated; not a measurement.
{"material": "Hf₂Pd on β-Ga₂O₃(001)", "family": "contacts to zinc oxide and gallium oxide", "design": {"semiconductor": "beta-Ga2O3", "face": "(001)", "contact": "Hf2Pd"}, "name": "Hf₂Pd on β-Ga₂O₃(001)", "semiconductor": "beta-Ga2O3", "semiconductor_face": "(001)", "contact": "Hf2Pd", "contact_structure": "relaxed from COD 1522586", "contact_space_group": "I4/mmm", "spin": "none, so any magnetic order is left out", "terminating_element": null, "segregated_element": null, "method": "Periodic cells of alternating semiconductor and contact, each with two interfaces and its own orientation of the contact, which takes the strain. The learned potential PET-MAD chose each cell's endings and arrangement. The DFT code then relaxed all but the semiconductor's middle in r²SCAN (PAW, 480 eV). A barrier joins r²SCAN's Fermi level to the bulk's HSE06 band edges through the electrostatic potential in that middle. It and the interface energy are means of the cell's two interfaces. The interface energy is against the bulk semiconductor and the strained contact, whose strain energy is the learned potential's, at the chemical potentials given, which are in the middle of any range that is left free, and against the pure element for any added atoms. That with no reservoir has each cell at the potentials that favour it least, of those that the two crystals allow. A relaxation has settled once its forces are under 0.12 eV/Å and the next step promises under 0.03 eV, or once they are under 0.35 eV/Å and two steps have gained under 0.03 eV.", "check_against_measurements": {"summary": "This method failed its comparison with measurements on such contacts. Against published electron barriers of 28 contacts on ZnO and β-Ga₂O₃, it was 0.57 eV off (root mean square), and 0.28 eV too low on average. The difference between two contacts was 0.75 eV off, which is worse than the 0.25 eV of predicting none, as it makes barriers vary with the metal far more than measured ones do. Compounds and interface energies are unchecked. That comparison came before the search was made to favour stoichiometric faces, and a rerun of most of its cases was still worse than predicting none. The calculated gaps of ZnO and β-Ga₂O₃ are only 2.50 and 4.19 eV, against a measured 3.35 (as quoted in Allen's thesis, University of Canterbury, 2008) and 4.88 (as quoted by Mock et al., Physical Review B 96, 245205, 2017), so hole barriers are probably too low. So these values are this method's, and aren't known to be a real contact's.", "properties": {}}, "notes": ["every interface is clean and at 0 K; the search lets the outer 3 to 4 Å of each crystal mix, which for a reactive metal can take up most or all of the contact, as that may be only 11 Å thick", "the search is short and can miss the lowest arrangement, and the barriers have no image lowering or band bending", "the k-mesh is shifted to leave out the zone's centre, so states at a band's very edge aren't sampled; a negative barrier means that the Fermi level lies in the band, and its size is rough", "in choosing the cells, any more or less O than a stoichiometric face has was priced at whichever end of the semiconductor's range of chemical potentials favours it least"], "caution": "Some of these results are doubtful; see the notes after them.", "electron_barrier_eV": 0.08, "hole_barrier_eV": 4.11, "hse06_band_gap_eV": 4.19, "interface_energy_J_per_m2": -3.94, "interface_energy_with_no_reservoir_J_per_m2": -1.22, "values_are": "means over the cells", "cells_without_a_result": 0, "barrier_standard_error_eV": 0.51, "barrier_standard_error_is": "from the difference between a cell's two interfaces", "chemical_potentials_against_the_elements_eV": {"Ga": -2.61, "O": -1.74, "Hf": -0.39, "Pd": -0.78}, "cells": [{"contact_face": "(101)", "contact_strains_percent": [4.5, -3.6], "area_angstrom2": 37.2, "formula": "Ga32Hf21O53Pd8", "electron_barrier_eV": -0.08, "hole_barrier_eV": 4.27, "interface_energy_J_per_m2": -3.36, "rough_electron_barriers_at_the_semiconductors_upper_and_lower_faces_from_the_field_in_its_middle_eV": [-0.14, -0.02], "k_mesh": [4, 4, 1], "largest_force_eV_per_angstrom": 0.07, "relaxation_settled": true, "thickest_mixed_layer_angstrom": 2.6, "contact_atoms": 29, "contact_atoms_over_3.6_angstrom_from_the_semiconductors": 13, "structure_from_the_learned_potential": {"lattice_angstrom": [[-6.077, 0.0, 0.0], [1.519, -6.128, 0.0], [2.276, 1.401, 39.541]], "species": ["Hf", "Hf", "Pd", "Pd", "Hf", "Hf", "Hf", "O", "O", "Hf", "O", "Ga", "O", "Hf", "O", "Hf", "Ga", "Ga", "Ga", "O", "O", "O", "O", "Ga", "Ga", "O", "O", "Ga", "Ga", "O", "O", "O", "O", "Ga", "Ga", "O", "O", "Ga", "Ga", "O", "O", "O", "O", "Ga", "Ga", "O", "O", "Ga", "Ga", "O", "O", "O", "O", "Ga", "Ga", "O", "O", "Ga", "Ga", "O", "O", "O", "O", "Ga", "Ga", "O", "O", "Ga", "Ga", "O", "O", "O", "O", "Ga", "Ga", "O", "O", "Ga", "Ga", "O", "O", "O", "O", "Ga", "Ga", "O", "Ga", "Ga", "O", "O", "O", "O", "O", "Hf", "O", "Hf", "O", "Hf", "Pd", "Pd", "Hf", "Hf", "Hf", "Hf", "Pd", "Pd", "Hf", "Hf", "Hf", "Hf", "Pd", "Pd", "Hf", "Hf"], "cartesian_positions_angstrom": [[-2.754, -4.452, -17.025], [-3.588, -1.404, -16.903], [0.827, -3.521, -15.978], [-4.128, -6.209, -15.508], [-0.669, -5.736, -14.922], [-1.76, -2.652, -14.739], [-4.799, -1.896, -13.724], [-1.527, -4.531, -13.542], [-3.055, -2.709, -13.153], [-3.533, -4.862, -12.852], [0.866, -3.734, -12.711], [-0.966, -0.868, -12.501], [-4.069, -0.546, -12.164], [-0.636, -4.63, -11.634], [-2.663, -4.029, -11.134], [-3.056, -2.006, -10.993], [0.149, -2.451, -10.318], [-4.714, -5.521, -9.529], [-1.45, -5.572, -9.26], [-3.057, -1.48, -9.002], [-0.018, -1.309, -8.817], [-3.041, -5.474, -8.162], [-0.01, -5.553, -7.931], [-4.57, -1.289, -7.491], [-1.494, -1.312, -7.414], [-1.513, -3.226, -7.305], [-4.574, -3.218, -7.311], [-3.05, -4.129, -6.836], [0.002, -4.116, -6.759], [0.026, -1.002, -6.274], [-3.055, -1.038, -6.319], [-3.039, -4.614, -5.083], [-0.002, -4.627, -5.033], [0.0, -1.377, -4.484], [-3.038, -1.377, -4.484], [-4.557, -2.371, -4.196], [-1.519, -2.371, -4.196], [-4.557, -4.28, -3.866], [-1.519, -4.28, -3.866], [0.0, -0.043, -3.178], [-3.038, -0.043, -3.178], [-3.038, -4.115, -2.462], [0.0, -4.115, -2.462], [-3.038, -6.005, -1.775], [0.0, -6.005, -1.775], [-4.557, -1.787, -1.445], [-1.519, -1.787, -1.445], [-3.038, -2.78, -1.156], [0.0, -2.78, -1.156], [-4.557, -5.652, -0.616], [-1.519, -5.652, -0.616], [-3.038, -3.248, 0.616], [0.0, -3.248, 0.616], [-4.557, -6.119, 1.156], [-1.519, -6.119, 1.156], [-4.557, -0.985, 1.445], [-1.519, -0.985, 1.445], [-4.557, -2.894, 1.775], [-1.519, -2.894, 1.775], [-4.557, -4.785, 2.462], [-1.519, -4.785, 2.462], [-3.038, -2.729, 3.178], [0.0, -2.729, 3.178], [-3.038, -4.619, 3.866], [0.0, -4.619, 3.866], [-4.557, -0.401, 4.196], [-1.519, -0.401, 4.196], [-3.038, -1.394, 4.484], [0.0, -1.394, 4.484], [-4.554, -4.252, 5.052], [-1.522, -4.257, 5.062], [-3.039, -1.839, 6.291], [-0.0, -1.852, 6.278], [-4.554, -4.708, 6.799], [-1.519, -4.709, 6.814], [0.004, -5.682, 7.199], [-3.039, -5.677, 7.246], [-4.56, -1.484, 7.401], [-1.517, -1.476, 7.4], [-4.551, -3.398, 8.158], [-1.531, -3.391, 8.178], [0.002, -1.31, 8.796], [-3.042, -1.277, 8.856], [-3.03, -3.17, 9.521], [0.021, -3.192, 9.534], [-0.039, -5.11, 10.031], [-0.031, 0.012, 10.048], [-3.092, 0.025, 10.154], [-3.081, -5.056, 10.199], [-4.521, -2.756, 10.663], [-1.486, -2.751, 10.707], [0.106, -0.816, 11.774], [-3.265, -0.586, 12.034], [-1.646, -1.74, 12.439], [0.928, -4.431, 12.654], [-4.623, -2.511, 12.691], [-2.722, -3.472, 13.033], [-3.491, -5.468, 13.054], [-0.28, -1.376, 14.678], [0.281, -4.454, 14.716], [-2.23, -3.449, 15.218], [-2.959, -0.43, 15.41], [-4.847, -2.575, 16.523], [-4.071, -5.588, 16.476], [-0.611, -4.699, 17.343], [-1.336, -1.607, 17.432], [-2.892, -3.684, 18.545], [-3.677, -0.615, 18.572], [0.408, -2.776, 19.51], [1.132, -5.857, 19.502], [-1.314, -4.888, 20.53], [-2.118, -1.838, 20.554], [-3.802, -3.972, 21.624], [-4.573, -0.825, 21.732]]}, "structure_relaxed_in_r2scan": {"lattice_angstrom": [[-6.077, 0.0, 0.0], [1.519, -6.128, 0.0], [2.501, 1.485, 39.49]], "species": ["Hf", "Hf", "Pd", "Pd", "Hf", "Hf", "Hf", "O", "O", "Hf", "O", "Ga", "O", "Hf", "O", "Hf", "Ga", "Ga", "Ga", "O", "O", "O", "O", "Ga", "Ga", "O", "O", "Ga", "Ga", "O", "O", "O", "O", "Ga", "Ga", "O", "O", "Ga", "Ga", "O", "O", "O", "O", "Ga", "Ga", "O", "O", "Ga", "Ga", "O", "O", "O", "O", "Ga", "Ga", "O", "O", "Ga", "Ga", "O", "O", "O", "O", "Ga", "Ga", "O", "O", "Ga", "Ga", "O", "O", "O", "O", "Ga", "Ga", "O", "O", "Ga", "Ga", "O", "O", "O", "O", "Ga", "Ga", "O", "Ga", "Ga", "O", "O", "O", "O", "O", "Hf", "O", "Hf", "O", "Hf", "Pd", "Pd", "Hf", "Hf", "Hf", "Hf", "Pd", "Pd", "Hf", "Hf", "Hf", "Hf", "Pd", "Pd", "Hf", "Hf"], "cartesian_positions_angstrom": [[-2.968, -4.48, -16.918], [-3.747, -1.419, -16.779], [0.611, -3.457, -15.918], [-4.244, -6.275, -15.332], [-0.762, -5.742, -14.889], [-1.81, -2.604, -14.58], [-4.854, -1.912, -13.463], [-1.675, -4.514, -13.569], [-3.113, -2.715, -12.997], [-3.575, -4.888, -12.686], [0.755, -3.844, -12.756], [-0.982, -0.788, -12.622], [-3.951, -0.384, -12.028], [-0.738, -4.677, -11.649], [-2.666, -4.0, -11.009], [-2.935, -1.948, -10.934], [0.307, -2.423, -10.432], [-4.723, -5.53, -9.585], [-1.427, -5.577, -9.234], [-3.026, -1.469, -8.894], [0.0, -1.311, -8.832], [-2.994, -5.465, -8.123], [0.016, -5.528, -7.925], [-4.562, -1.268, -7.497], [-1.485, -1.298, -7.433], [-1.499, -3.2, -7.203], [-4.554, -3.192, -7.228], [-3.035, -4.13, -6.825], [0.021, -4.113, -6.757], [0.031, -0.974, -6.257], [-3.043, -0.997, -6.28], [-3.038, -4.603, -5.046], [0.002, -4.616, -5.006], [0.0, -1.377, -4.484], [-3.038, -1.377, -4.484], [-4.557, -2.371, -4.196], [-1.519, -2.371, -4.196], [-4.557, -4.28, -3.866], [-1.519, -4.28, -3.866], [0.0, -0.043, -3.178], [-3.038, -0.043, -3.178], [-3.038, -4.115, -2.462], [0.0, -4.115, -2.462], [-3.038, -6.005, -1.775], [0.0, -6.005, -1.775], [-4.557, -1.787, -1.445], [-1.519, -1.787, -1.445], [-3.038, -2.78, -1.156], [0.0, -2.78, -1.156], [-4.557, -5.652, -0.616], [-1.519, -5.652, -0.616], [-3.038, -3.248, 0.616], [0.0, -3.248, 0.616], [-4.557, -6.119, 1.156], [-1.519, -6.119, 1.156], [-4.557, -0.985, 1.445], [-1.519, -0.985, 1.445], [-4.557, -2.894, 1.775], [-1.519, -2.894, 1.775], [-4.557, -4.785, 2.462], [-1.519, -4.785, 2.462], [-3.038, -2.729, 3.178], [0.0, -2.729, 3.178], [-3.038, -4.619, 3.866], [0.0, -4.619, 3.866], [-4.557, -0.401, 4.196], [-1.519, -0.401, 4.196], [-3.038, -1.394, 4.484], [0.0, -1.394, 4.484], [-4.556, -4.264, 5.024], [-1.522, -4.267, 5.03], [-3.044, -1.851, 6.262], [-0.005, -1.86, 6.256], [-4.561, -4.713, 6.798], [-1.523, -4.712, 6.81], [-0.003, -5.702, 7.096], [-3.043, -5.695, 7.145], [-4.565, -1.495, 7.417], [-1.524, -1.488, 7.419], [-4.563, -3.395, 8.117], [-1.537, -3.392, 8.135], [-0.011, -1.303, 8.777], [-3.047, -1.284, 8.803], [-3.038, -3.192, 9.521], [0.019, -3.201, 9.559], [-0.056, -5.138, 9.921], [-0.05, -0.01, 10.108], [-3.102, -0.004, 10.159], [-3.089, -5.089, 10.084], [-4.522, -2.749, 10.623], [-1.513, -2.763, 10.66], [0.092, -0.875, 11.785], [-3.252, -0.612, 11.975], [-1.665, -1.822, 12.476], [0.985, -4.489, 12.466], [-4.612, -2.567, 12.712], [-2.661, -3.576, 13.013], [-3.513, -5.498, 13.074], [-0.261, -1.424, 14.699], [0.4, -4.416, 14.684], [-2.227, -3.5, 15.188], [-2.981, -0.513, 15.406], [-4.87, -2.623, 16.549], [-4.078, -5.588, 16.505], [-0.719, -4.763, 17.253], [-1.313, -1.561, 17.46], [-2.87, -3.684, 18.567], [-3.697, -0.619, 18.595], [0.45, -2.724, 19.571], [1.145, -5.81, 19.546], [-1.278, -4.86, 20.646], [-2.066, -1.816, 20.575], [-3.784, -3.924, 21.616], [-4.573, -0.812, 21.739]]}}, {"contact_face": "(101)", "contact_strains_percent": [4.5, -3.6], "area_angstrom2": 37.2, "formula": "Ga32Hf18O56Pd8", "electron_barrier_eV": 0.23, "hole_barrier_eV": 3.95, "interface_energy_J_per_m2": -4.53, "rough_electron_barriers_at_the_semiconductors_upper_and_lower_faces_from_the_field_in_its_middle_eV": [-0.79, 1.26], "k_mesh": [4, 4, 1], "largest_force_eV_per_angstrom": 0.128, "relaxation_settled": true, "thickest_mixed_layer_angstrom": 2.0, "contact_atoms": 26, "contact_atoms_over_3.6_angstrom_from_the_semiconductors": 12, "structure_from_the_learned_potential": {"lattice_angstrom": [[-6.077, 0.0, 0.0], [1.519, -6.128, 0.0], [-2.443, -0.471, 38.308]], "species": ["Hf", "Hf", "Pd", "Pd", "O", "Hf", "Hf", "Hf", "O", "Hf", "O", "O", "O", "O", "Ga", "Ga", "O", "O", "Ga", "Ga", "O", "O", "O", "O", "Ga", "Ga", "O", "O", "Ga", "Ga", "O", "O", "O", "O", "Ga", "Ga", "O", "O", "Ga", "Ga", "O", "O", "O", "O", "Ga", "Ga", "O", "O", "Ga", "Ga", "O", "O", "O", "O", "Ga", "Ga", "O", "O", "Ga", "Ga", "O", "O", "O", "O", "Ga", "Ga", "O", "O", "Ga", "Ga", "O", "O", "O", "O", "Ga", "Ga", "O", "O", "Ga", "Ga", "O", "O", "O", "O", "Ga", "Ga", "Ga", "O", "O", "Ga", "O", "O", "O", "O", "Hf", "Hf", "O", "Hf", "O", "Pd", "Pd", "Hf", "Hf", "Hf", "Pd", "Pd", "Hf", "Hf", "Hf", "Hf", "Pd", "Pd", "Hf", "Hf"], "cartesian_positions_angstrom": [[-3.327, -0.647, -15.936], [-2.673, -3.728, -15.893], [-0.108, -4.577, -15.292], [-0.788, -1.563, -15.013], [-3.777, -0.842, -13.867], [-3.755, -5.535, -13.792], [-4.621, -2.678, -13.656], [-1.449, -3.494, -12.949], [0.56, -4.63, -12.819], [-2.104, -0.331, -12.64], [-2.225, -5.22, -12.209], [-0.031, -2.14, -12.009], [-2.879, -2.256, -11.932], [-0.044, -6.149, -10.624], [0.109, -2.722, -10.267], [-2.974, -2.784, -10.137], [-4.489, -3.844, -10.049], [-1.418, -3.767, -9.986], [-4.676, -5.651, -9.442], [-1.403, -5.613, -9.412], [0.112, -1.408, -8.941], [-3.06, -1.43, -8.869], [-3.016, -5.465, -8.301], [0.018, -5.508, -8.063], [-4.547, -1.314, -7.468], [-1.533, -1.294, -7.37], [-1.517, -3.204, -7.229], [-4.541, -3.225, -7.242], [-3.029, -4.194, -6.827], [0.01, -4.118, -6.755], [0.021, -0.966, -6.319], [-3.063, -0.926, -6.299], [-3.038, -4.654, -5.085], [-0.0, -4.657, -5.049], [0.0, -1.377, -4.484], [-3.038, -1.377, -4.484], [-4.557, -2.371, -4.196], [-1.519, -2.371, -4.196], [-4.557, -4.28, -3.866], [-1.519, -4.28, -3.866], [0.0, -0.043, -3.178], [-3.038, -0.043, -3.178], [-3.038, -4.115, -2.462], [0.0, -4.115, -2.462], [-3.038, -6.005, -1.775], [0.0, -6.005, -1.775], [-4.557, -1.787, -1.445], [-1.519, -1.787, -1.445], [-3.038, -2.78, -1.156], [0.0, -2.78, -1.156], [-4.557, -5.652, -0.616], [-1.519, -5.652, -0.616], [-3.038, -3.248, 0.616], [0.0, -3.248, 0.616], [-4.557, -6.119, 1.156], [-1.519, -6.119, 1.156], [-4.557, -0.985, 1.445], [-1.519, -0.985, 1.445], [-4.557, -2.894, 1.775], [-1.519, -2.894, 1.775], [-4.557, -4.785, 2.462], [-1.519, -4.785, 2.462], [-3.038, -2.729, 3.178], [0.0, -2.729, 3.178], [-3.038, -4.619, 3.866], [0.0, -4.619, 3.866], [-4.557, -0.401, 4.196], [-1.519, -0.401, 4.196], [-3.038, -1.394, 4.484], [0.0, -1.394, 4.484], [-4.556, -4.25, 5.059], [-1.52, -4.275, 5.086], [-3.038, -1.829, 6.299], [0.0, -1.856, 6.274], [-4.554, -4.703, 6.8], [-1.524, -4.73, 6.841], [-3.053, -5.699, 7.243], [0.013, -5.689, 7.263], [-1.521, -1.498, 7.387], [-4.553, -1.502, 7.401], [-4.553, -3.39, 8.163], [-1.54, -3.37, 8.177], [0.008, -1.36, 8.775], [-3.06, -1.274, 8.952], [-0.014, -3.188, 9.516], [-3.018, -3.13, 9.575], [1.488, -6.072, 9.858], [-3.056, -5.049, 10.056], [-0.052, -5.048, 10.077], [-3.092, 0.001, 10.326], [-4.572, -2.971, 10.77], [-1.461, -2.775, 10.794], [-0.119, -0.298, 11.699], [-2.993, -0.666, 12.05], [-4.628, -4.368, 12.221], [-1.245, -1.764, 12.533], [-2.894, -4.577, 13.097], [-3.879, -0.394, 13.959], [-2.554, -1.978, 14.232], [0.427, -2.837, 14.322], [0.973, -5.827, 14.534], [-3.273, -3.761, 15.09], [-1.43, -1.594, 16.104], [-0.653, -4.658, 16.236], [-4.107, -5.575, 17.155], [-4.908, -2.5, 17.106], [-3.323, -0.465, 18.246], [-2.537, -3.486, 18.239], [-0.482, -1.326, 19.132], [0.276, -4.398, 19.149], [-3.445, -5.39, 20.286], [-4.222, -2.328, 20.349], [-2.411, -0.217, 21.266], [-1.652, -3.229, 21.25]]}, "structure_relaxed_in_r2scan": {"lattice_angstrom": [[-6.077, 0.0, 0.0], [1.519, -6.128, 0.0], [-2.408, -0.527, 38.334]], "species": ["Hf", "Hf", "Pd", "Pd", "O", "Hf", "Hf", "Hf", "O", "Hf", "O", "O", "O", "O", "Ga", "Ga", "O", "O", "Ga", "Ga", "O", "O", "O", "O", "Ga", "Ga", "O", "O", "Ga", "Ga", "O", "O", "O", "O", "Ga", "Ga", "O", "O", "Ga", "Ga", "O", "O", "O", "O", "Ga", "Ga", "O", "O", "Ga", "Ga", "O", "O", "O", "O", "Ga", "Ga", "O", "O", "Ga", "Ga", "O", "O", "O", "O", "Ga", "Ga", "O", "O", "Ga", "Ga", "O", "O", "O", "O", "Ga", "Ga", "O", "O", "Ga", "Ga", "O", "O", "O", "O", "Ga", "Ga", "Ga", "O", "O", "Ga", "O", "O", "O", "O", "Hf", "Hf", "O", "Hf", "O", "Pd", "Pd", "Hf", "Hf", "Hf", "Pd", "Pd", "Hf", "Hf", "Hf", "Hf", "Pd", "Pd", "Hf", "Hf"], "cartesian_positions_angstrom": [[-3.422, -0.667, -15.944], [-2.749, -3.728, -15.92], [-0.082, -4.514, -15.315], [-0.834, -1.557, -15.045], [-3.877, -0.836, -13.922], [-3.899, -5.583, -13.82], [-4.648, -2.672, -13.658], [-1.491, -3.403, -12.922], [0.466, -4.677, -12.894], [-2.274, -0.296, -12.571], [-2.309, -5.126, -12.431], [-0.072, -2.206, -12.008], [-3.0, -2.265, -12.01], [-0.271, -6.201, -10.68], [0.021, -2.724, -10.163], [-3.078, -2.763, -10.119], [-4.576, -3.783, -10.083], [-1.528, -3.771, -10.114], [-4.321, -5.832, -10.08], [-1.481, -5.615, -9.322], [-0.027, -1.493, -8.799], [-3.105, -1.47, -8.826], [-2.956, -5.497, -8.07], [-0.062, -5.506, -8.062], [-4.577, -1.258, -7.424], [-1.499, -1.243, -7.425], [-1.525, -3.172, -7.127], [-4.566, -3.187, -7.108], [-3.043, -4.159, -6.794], [-0.007, -4.171, -6.801], [0.007, -0.893, -6.243], [-3.036, -0.958, -6.252], [-3.038, -4.623, -5.011], [-0.003, -4.622, -5.012], [0.0, -1.377, -4.484], [-3.038, -1.377, -4.484], [-4.557, -2.371, -4.196], [-1.519, -2.371, -4.196], [-4.557, -4.28, -3.866], [-1.519, -4.28, -3.866], [0.0, -0.043, -3.178], [-3.038, -0.043, -3.178], [-3.038, -4.115, -2.462], [0.0, -4.115, -2.462], [-3.038, -6.005, -1.775], [0.0, -6.005, -1.775], [-4.557, -1.787, -1.445], [-1.519, -1.787, -1.445], [-3.038, -2.78, -1.156], [0.0, -2.78, -1.156], [-4.557, -5.652, -0.616], [-1.519, -5.652, -0.616], [-3.038, -3.248, 0.616], [0.0, -3.248, 0.616], [-4.557, -6.119, 1.156], [-1.519, -6.119, 1.156], [-4.557, -0.985, 1.445], [-1.519, -0.985, 1.445], [-4.557, -2.894, 1.775], [-1.519, -2.894, 1.775], [-4.557, -4.785, 2.462], [-1.519, -4.785, 2.462], [-3.038, -2.729, 3.178], [0.0, -2.729, 3.178], [-3.038, -4.619, 3.866], [0.0, -4.619, 3.866], [-4.557, -0.401, 4.196], [-1.519, -0.401, 4.196], [-3.038, -1.394, 4.484], [0.0, -1.394, 4.484], [-4.557, -4.271, 5.037], [-1.519, -4.287, 5.059], [-3.032, -1.848, 6.273], [-0.004, -1.863, 6.253], [-4.555, -4.718, 6.802], [-1.524, -4.735, 6.836], [-3.047, -5.724, 7.155], [0.008, -5.709, 7.191], [-1.523, -1.514, 7.403], [-4.548, -1.526, 7.404], [-4.555, -3.398, 8.122], [-1.527, -3.389, 8.153], [0.012, -1.357, 8.747], [-3.049, -1.295, 8.896], [-0.007, -3.199, 9.526], [-2.998, -3.145, 9.603], [1.529, -6.125, 9.914], [-3.027, -5.076, 9.98], [-0.018, -5.086, 10.071], [-3.072, -0.015, 10.3], [-4.567, -2.994, 10.717], [-1.454, -2.751, 10.753], [-0.05, -0.374, 11.72], [-3.047, -0.709, 11.993], [-4.694, -4.389, 12.223], [-1.282, -1.765, 12.593], [-2.926, -4.572, 13.035], [-4.096, -0.534, 13.823], [-2.623, -1.912, 14.24], [0.358, -2.944, 14.255], [0.871, -5.808, 14.478], [-3.222, -3.8, 14.984], [-1.463, -1.607, 16.115], [-0.691, -4.622, 16.256], [-4.063, -5.576, 17.042], [-4.889, -2.497, 17.001], [-3.321, -0.478, 18.24], [-2.577, -3.502, 18.259], [-0.481, -1.367, 19.104], [0.244, -4.447, 19.148], [-3.517, -5.492, 20.339], [-4.274, -2.398, 20.371], [-2.416, -0.25, 21.235], [-1.63, -3.251, 21.236]]}}], "notes_on_the_results": {"notes": ["in cells 1 and 2 one or more of the contact's atoms have at least four O neighbours, as in their oxide, which the mixed layer's thickness can miss; the barrier is that of this reacted interface", "in cells 1 and 2 the two interfaces together hold much more O than the semiconductor's formula gives, as the search could add and remove atoms; a real contact with less O to draw on could have another barrier", "at electron barriers under 0.31 eV the Fermi level is inside r²SCAN's own conduction band, whose electrons may hold the barrier up", "in all of its cells the two crystals have mixed, so the interface isn't abrupt: the barrier there is that of the mixed layer found, and not of the contact's own crystal and face, and the interface energy includes the heat of that reaction, as far as this thin cell and short search let it go", "the search could add or remove atoms at the chemical potentials given, as if from a reservoir, and the interface energy includes what that gained; had the two crystals been their only source, with pure elements left over, the same cells would give −1.22 J/m², or less if those elements reacted in turn", "the valence edge is the highest level on the k-mesh, without spin–orbit coupling, so the gap and the hole barrier may be a little over this method's converged values"]}, "run_times": ["structure search with the learned potential PET-MAD, 2 runs (114 atoms): 623 to 694 s each on 16 vCPUs (AMD EPYC).", "r²SCAN relaxation, 2 runs (114 atoms): 214 to 283 s each on 16 vCPUs (AMD EPYC, Intel Xeon).", "r²SCAN single point (114 atoms): 563 s on 16 vCPUs (Intel Xeon).", "r²SCAN single point (114 atoms): 115 s on 16 vCPUs (AMD EPYC)."]}